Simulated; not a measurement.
{"material": "amorphous SiO₂/largely crystalline HfO₂ with an oxide layer of 75% Lu and 25% P", "family": "dipole layers between amorphous silica and largely crystalline hafnia", "design": {"dopant": "Lu", "codopant": "P", "share": 25}, "added_cations_1e14_per_cm2": {"Lu": 5.44, "P": 1.81}, "method": "Learned potentials made this structure. NEP89 quenched the two films, and PET-MAD relaxed them, and then, with every mass set to 25 u, melted the middle of the stack at 5000 K, held it at 3200 K for 4.5 ps, cooled it to 1400 K in 9 ps and then to 100 K, and relaxed it. r²SCAN at 500 eV (PAW, Γ point, dipole correction) then relaxed it for up to 12 steps, towards 0.12 eV/Å. Atoms tagged 0 stayed where the potentials put them, and those tagged 2 moved as one body. The undoped stacks' and crystalline oxides' values were calculated beforehand in the DFT code, with the same PAW files. A threshold shift is the vacuum step of a blank, which is the same stack with a layer of HfO₂, less this stack's. In trials with P alone, no chain of bonds joined the silica to the hafnia in 3 of 16 cells. The shift of such a cell is that of two separate faces with the oxide between them, and not of a bonded gate stack.", "check_against_measurements": "This method missed its check: for six elements, differences between mean shifts were 0.32 V off, where 0.25 was allowed and predicting no change gives 0.44. That supports a large change's direction, and not its size. The other quantities are unchecked. No measured shift was compared for Lu. No measured shift was compared for P.", "limits": "There is no silicon channel, gate metal or fixed charge, and the layer was put at the interface by hand. The potentials have no explicit long-range electrostatics. PET-MAD's energies favour large dipoles more than r²SCAN's do, so it probably exaggerates differences between layers. The slab's free faces can set its gap. The melt's height is fixed by an assumed volume for each oxide, which the added thickness mostly repeats.", "note": "This is one small glass. Its step scatters from glass to glass by 0.6 to 1.2 V, depending on the layer, so only the mean of many is a prediction. A state's shares are as the DFT code divides it among the atoms, and another division would give other shares.", "zero_of_the_shifts": "The blank only adds HfO₂ to HfO₂, which should shift nothing, yet its vacuum step lies 0.26 ± 0.05 V from that of the stack with no layer, for an unknown cause. So the zero of these shifts is unsure by about that much, and those from the blank were mostly more negative than the measured ones.", "threshold_shift_of_all_cells_V": {"mean": -0.301, "standard_error": 0.088, "cells": 125, "mean_from_the_stack_with_no_layer": -0.046}, "r2SCAN": {"vacuum_step_hafnia_less_silica_eV": -0.885, "slab_gap_eV": 4.475, "highest_filled_state_shares": {"O": 0.91, "Si": 0.0, "Hf": 0.04, "P": 0.0, "Lu": 0.05}, "lowest_empty_state_shares": {"O": 0.4, "Si": 0.0, "Hf": 0.59, "P": 0.0, "Lu": 0.01}, "threshold_shift_V": -0.737, "largest_force_left_eV_per_angstrom": 0.102, "dopants": {"Lu": {"effective_coordination_number": 4.97, "oxygen_bond_angstrom": 2.183, "share_of_its_oxygens_on_Si": 0.41, "share_of_its_oxygens_on_Hf": 0.59}, "P": {"effective_coordination_number": 3.96, "oxygen_bond_angstrom": 1.537, "share_of_its_oxygens_on_Si": 0.0, "share_of_its_oxygens_on_Hf": 0.5}}, "Si_O_Si_bridges": 43, "oxygens_on_one_Si": 10, "O_O_bonds": 0}, "structure_from_the_learned_potentials": {"cell_angstrom": [10.5, 10.5, 29.0], "elements": "O Si O Si O O O Si Si Si Si O O O O O O O Si O O O O O O O O Si Si O O O Si Si Si Si O O O O O Si O Si Si O O Si O O O Si Si Si O O Si O O O O O O O O O O Si Si O O Si O O O O Hf O Hf O Hf O O O O O O O Hf O O O O Hf O Hf Hf Hf Hf Hf O O O O O O O O Hf Hf O O O O O O O O Hf Hf O O Hf O Hf O O Hf O Hf O Hf O O Hf O Hf O Hf Hf O Hf O O O P Lu O O O O Lu O O Lu Lu O Lu O O O O O Lu O P", "tags": "1110001101110111100011001101110100101100111100011110000000010000010000011221121111111212211212212211222212111121112221121222222221121121221211221111111111111111111111", "positions_angstrom": [[10.03, 0.131, 11.934], [3.337, 2.08, 11.998], [7.02, 2.371, 9.938], [8.991, 2.382, 6.216], [5.299, 9.043, 7.115], [9.316, 6.219, 5.13], [2.54, 0.95, 12.766], [9.451, 3.969, 16.422], [4.609, 7.704, 7.698], [2.172, 4.845, 11.235], [7.502, 3.737, 10.6], [1.382, 0.094, 10.055], [9.418, 9.768, 7.477], [0.303, 3.056, 16.144], [7.283, 5.052, 9.62], [3.144, 6.161, 11.281], [4.418, 5.116, 9.377], [3.86, 3.095, 8.003], [1.38, 1.75, 6.575], [6.755, 5.609, 5.122], [2.624, 3.645, 12.252], [4.536, 7.663, 9.337], [10.026, 8.776, 5.129], [5.055, 3.831, 5.863], [6.773, 4.241, 12.01], [9.112, 0.817, 9.572], [8.08, 2.36, 7.57], [4.51, 6.4, 10.375], [9.692, 5.245, 11.036], [0.639, 5.168, 11.757], [10.437, 7.407, 7.327], [7.709, 8.757, 15.664], [5.292, 5.45, 5.796], [2.692, 6.386, 6.147], [2.604, 0.885, 9.299], [8.342, 5.941, 8.755], [5.785, 6.555, 11.379], [9.789, 5.789, 9.521], [0.071, 2.704, 6.488], [8.96, 0.892, 5.511], [2.002, 4.34, 9.695], [9.461, 1.222, 13.076], [5.046, 4.064, 14.548], [10.279, 10.415, 10.329], [9.948, 10.167, 5.979], [8.339, 5.241, 7.315], [8.464, 3.611, 5.297], [7.749, 1.382, 8.843], [8.016, 1.77, 12.811], [0.168, 2.26, 13.356], [4.854, 2.083, 12.436], [4.161, 2.634, 6.481], [5.199, 0.071, 7.63], [8.218, 5.172, 5.696], [0.951, 0.298, 5.976], [2.693, 2.35, 5.809], [10.4, 7.28, 5.696], [2.547, 5.174, 7.24], [3.906, 0.121, 8.608], [10.082, 8.872, 9.798], [8.208, 7.57, 8.596], [5.4, 6.366, 7.163], [3.919, 6.022, 5.112], [6.625, 0.3, 8.337], [1.715, 1.569, 8.138], [3.212, 1.897, 10.384], [4.995, 1.237, 6.504], [9.597, 8.398, 8.327], [3.162, 4.442, 8.568], [3.12, 7.67, 7.041], [1.366, 6.71, 5.295], [6.985, 5.893, 12.272], [5.812, 4.632, 18.504], [1.748, 9.719, 23.883], [1.749, 6.222, 23.888], [8.573, 6.15, 11.827], [4.197, 4.617, 19.659], [1.747, 2.719, 23.884], [8.067, 0.128, 15.955], [0.064, 2.781, 20.236], [4.357, 0.787, 19.738], [5.354, 6.37, 20.274], [1.351, 6.222, 13.982], [5.18, 7.676, 18.032], [6.412, 1.102, 15.397], [4.154, 4.472, 21.874], [7.549, 6.046, 16.818], [9.403, 4.477, 21.873], [2.899, 7.97, 23.459], [2.44, 1.098, 15.768], [2.972, 6.343, 19.495], [9.407, 7.969, 21.874], [10.166, 7.592, 15.304], [2.896, 0.97, 23.456], [6.674, 0.972, 22.07], [8.239, 6.888, 15.255], [0.313, 9.72, 22.354], [5.564, 6.221, 22.358], [4.052, 8.065, 19.751], [9.453, 7.828, 19.754], [9.4, 0.976, 21.871], [1.428, 4.472, 22.069], [9.44, 9.724, 23.822], [9.438, 2.724, 23.824], [8.155, 6.026, 19.936], [9.441, 6.221, 23.83], [8.091, 2.782, 19.489], [6.971, 6.344, 13.792], [1.489, 9.827, 18.712], [9.288, 4.385, 19.824], [6.678, 4.473, 22.068], [0.165, 6.064, 20.171], [0.542, 1.114, 18.202], [1.878, 6.852, 16.301], [4.15, 0.971, 21.874], [7.0, 6.221, 23.887], [4.19, 9.722, 23.832], [2.998, 0.944, 18.265], [6.77, 6.555, 18.562], [8.145, 0.972, 23.456], [5.367, 9.622, 20.262], [4.19, 6.219, 23.827], [8.15, 7.97, 23.458], [1.433, 7.971, 22.068], [2.896, 4.469, 23.458], [6.997, 2.723, 23.885], [6.68, 7.97, 22.07], [5.56, 2.722, 22.358], [6.999, 9.72, 23.884], [9.46, 1.187, 19.511], [2.989, 8.731, 17.89], [5.561, 9.72, 22.359], [4.979, 2.7, 20.149], [10.325, 9.82, 20.132], [0.311, 2.722, 22.355], [7.912, 8.236, 18.724], [8.148, 4.472, 23.457], [1.425, 0.971, 22.067], [1.951, 2.43, 17.233], [0.313, 6.222, 22.358], [0.447, 8.04, 18.406], [3.901, 7.636, 16.487], [4.155, 7.977, 21.877], [4.187, 2.721, 23.826], [9.54, 0.338, 14.517], [4.151, 4.162, 15.754], [6.317, 2.561, 13.704], [2.534, 3.97, 18.486], [8.108, 3.11, 16.461], [5.588, 0.835, 18.149], [1.794, 8.652, 14.589], [6.591, 2.701, 17.918], [2.748, 9.706, 20.209], [4.557, 9.109, 15.524], [0.895, 4.096, 14.163], [1.312, 5.983, 18.29], [9.098, 3.728, 10.95], [1.368, 0.233, 14.217], [4.282, 5.567, 16.35], [8.443, 0.615, 17.838], [4.481, 2.977, 16.728], [9.528, 4.98, 15.132], [9.918, 4.7, 17.86], [4.486, 0.521, 16.347], [2.632, 3.89, 15.487], [1.138, 7.329, 14.986]]}, "structure_after_r2SCAN": {"cell_angstrom": [10.5, 10.5, 29.0], "elements": "O Si O Si O O O Si Si Si Si O O O O O O O Si O O O O O O O O Si Si O O O Si Si Si Si O O O O O Si O Si Si O O Si O O O Si Si Si O O Si O O O O O O O O O O Si Si O O Si O O O O Hf O Hf O Hf O O O O O O O Hf O O O O Hf O Hf Hf Hf Hf Hf O O O O O O O O Hf Hf O O O O O O O O Hf Hf O O Hf O Hf O O Hf O Hf O Hf O O Hf O Hf O Hf Hf O Hf O O O P Lu O O O O Lu O O Lu Lu O Lu O O O O O Lu O P", "tags": "1110001101110111100011001101110100101100111100011110000000010000010000011221121111111212211212212211222212111121112221121222222221121121221211221111111111111111111111", "positions_angstrom": [[9.988, 0.122, 11.919], [3.351, 2.093, 11.977], [6.996, 2.375, 9.921], [8.991, 2.382, 6.216], [5.299, 9.043, 7.115], [9.316, 6.219, 5.13], [2.566, 0.95, 12.737], [9.316, 4.013, 16.313], [4.609, 7.704, 7.698], [2.159, 4.834, 11.217], [7.478, 3.736, 10.59], [1.368, 0.099, 10.048], [9.418, 9.768, 7.477], [0.146, 3.076, 16.031], [7.274, 5.05, 9.603], [3.118, 6.162, 11.261], [4.414, 5.122, 9.369], [3.86, 3.095, 8.003], [1.38, 1.75, 6.575], [6.755, 5.609, 5.122], [2.617, 3.638, 12.227], [4.51, 7.67, 9.328], [10.026, 8.776, 5.129], [5.055, 3.831, 5.863], [6.747, 4.26, 11.986], [9.1, 0.816, 9.563], [8.08, 2.36, 7.57], [4.483, 6.409, 10.365], [9.673, 5.236, 11.026], [0.621, 5.133, 11.734], [10.437, 7.407, 7.327], [7.613, 8.787, 15.577], [5.292, 5.45, 5.796], [2.692, 6.386, 6.147], [2.601, 0.881, 9.299], [8.342, 5.941, 8.755], [5.774, 6.572, 11.333], [9.788, 5.787, 9.515], [0.071, 2.704, 6.488], [8.96, 0.892, 5.511], [1.994, 4.332, 9.679], [9.389, 1.243, 13.025], [4.859, 4.132, 14.389], [10.267, 10.415, 10.318], [9.948, 10.167, 5.979], [8.339, 5.241, 7.315], [8.464, 3.611, 5.297], [7.739, 1.386, 8.842], [7.955, 1.814, 12.749], [0.122, 2.26, 13.265], [4.875, 2.105, 12.394], [4.161, 2.634, 6.481], [5.199, 0.071, 7.63], [8.218, 5.172, 5.696], [0.951, 0.298, 5.976], [2.693, 2.35, 5.809], [10.4, 7.28, 5.696], [2.547, 5.174, 7.24], [3.906, 0.121, 8.608], [10.084, 8.868, 9.794], [8.208, 7.57, 8.596], [5.4, 6.366, 7.163], [3.919, 6.022, 5.112], [6.625, 0.3, 8.337], [1.715, 1.569, 8.138], [3.212, 1.905, 10.365], [4.995, 1.237, 6.504], [9.597, 8.398, 8.327], [3.162, 4.442, 8.568], [3.12, 7.67, 7.041], [1.366, 6.71, 5.295], [6.959, 5.91, 12.235], [5.671, 4.672, 18.407], [1.564, 9.76, 23.786], [1.565, 6.263, 23.79], [8.558, 6.146, 11.816], [4.056, 4.657, 19.556], [1.562, 2.76, 23.786], [7.941, 0.155, 15.867], [-0.102, 2.822, 20.137], [4.197, 0.837, 19.642], [5.196, 6.418, 20.171], [1.269, 6.256, 13.887], [5.015, 7.71, 17.922], [6.287, 1.131, 15.336], [3.969, 4.513, 21.776], [7.475, 6.101, 16.76], [9.219, 4.518, 21.775], [2.715, 8.011, 23.362], [2.292, 1.141, 15.693], [2.819, 6.384, 19.401], [9.222, 8.01, 21.777], [10.073, 7.665, 15.156], [2.711, 1.011, 23.359], [6.49, 1.013, 21.973], [8.164, 6.925, 15.193], [0.129, 9.761, 22.257], [5.38, 6.262, 22.261], [3.887, 8.109, 19.646], [9.285, 7.872, 19.658], [9.216, 1.017, 21.774], [1.244, 4.513, 21.972], [9.255, 9.765, 23.725], [9.253, 2.765, 23.726], [7.994, 6.061, 19.827], [9.257, 6.262, 23.732], [7.935, 2.832, 19.376], [6.894, 6.364, 13.748], [1.326, 9.864, 18.617], [9.123, 4.42, 19.729], [6.494, 4.514, 21.97], [0.003, 6.1, 20.072], [0.375, 1.158, 18.118], [1.729, 6.867, 16.223], [3.965, 1.012, 21.776], [6.816, 6.262, 23.789], [4.006, 9.763, 23.734], [2.832, 1.0, 18.185], [6.612, 6.607, 18.469], [7.961, 1.013, 23.358], [5.194, 9.664, 20.161], [4.006, 6.26, 23.73], [7.965, 8.012, 23.36], [1.249, 8.012, 21.97], [2.712, 4.51, 23.36], [6.813, 2.764, 23.787], [6.496, 8.011, 21.972], [5.376, 2.764, 22.26], [6.815, 9.761, 23.787], [9.295, 1.228, 19.417], [2.829, 8.79, 17.77], [5.377, 9.761, 22.261], [4.808, 2.747, 20.06], [10.158, 9.86, 20.034], [0.126, 2.763, 22.257], [7.725, 8.308, 18.675], [7.963, 4.513, 23.36], [1.24, 1.012, 21.97], [1.778, 2.462, 17.156], [0.128, 6.263, 22.26], [0.278, 8.078, 18.3], [3.756, 7.708, 16.371], [3.971, 8.018, 21.779], [4.003, 2.762, 23.729], [9.441, 0.379, 14.467], [4.025, 4.224, 15.641], [6.282, 2.638, 13.72], [2.399, 4.005, 18.377], [7.94, 3.197, 16.303], [5.433, 0.88, 18.068], [1.748, 8.671, 14.53], [6.451, 2.734, 17.796], [2.57, 9.731, 20.113], [4.453, 9.17, 15.427], [0.803, 4.121, 14.09], [1.157, 6.014, 18.212], [9.074, 3.725, 10.929], [1.287, 0.258, 14.116], [4.163, 5.63, 16.231], [8.287, 0.675, 17.734], [4.411, 3.035, 16.588], [9.429, 5.037, 15.034], [9.778, 4.718, 17.76], [4.342, 0.571, 16.26], [2.501, 3.933, 15.432], [1.044, 7.359, 14.89]]}, "run_times": ["melt and quench of 2 cells with the learned potential PET-MAD, 64 runs (166 atoms): 4,031 to 7,036 s each on 4 vCPUs (AMD EPYC).", "r²SCAN relaxation, 126 runs (166 atoms): 109 to 1,159 s each on 16 vCPUs (AMD EPYC, Intel Xeon).", "HSE06 single point, 4 runs (166 atoms): 487 to 1,197 s each on 16 vCPUs (AMD EPYC, Intel Xeon)."]}